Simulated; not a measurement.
{"material": "amorphous As₁₈Se₄₃S₃₉", "nominal_atomic_percent": {"As": 18.0, "S": 39.0, "Se": 43.0}, "how_its_cells_were_made": "A learned potential (a NEP) cooled 6 melts of about 100 atoms (starting temperature 1200 K) at 0.7 K/ps, under 0.3 GPa, and another, PET-MAD, annealed them. VASP, in r²SCAN+rVV10 without spin, then relaxed each glass's atoms and volume at 0 K. The melts were cooled under a load, which was chosen to bring six trial glasses near their measured densities. So fast a quench leaves more disorder than a real glass has, and the composition may really crystallise or unmix.", "cell": "Number 4 of 6. One cell's values scatter about the glass's.", "atoms_in_the_cell": {"As": 18, "S": 39, "Se": 43}, "structure": {"method": "A learned potential's quench, last relaxed in r²SCAN+rVV10 by our DFT code.", "cubic_cell_side_angstrom": 14.212, "positions_angstrom": {"As": [[6.59, 7.79, 9.05], [3.11, 6.97, 8.86], [10.27, 0.14, 13.39], [0.92, 4.65, 0.24], [11.93, 3.56, 3.72], [1.01, 13.12, 5.0], [8.51, 10.25, 4.73], [1.48, 2.39, 11.4], [3.93, 10.85, 9.51], [7.32, 8.05, 12.73], [2.92, 13.87, 7.86], [7.48, 13.27, 5.48], [1.06, 2.32, 4.2], [11.3, 8.54, 8.3], [12.82, 0.2, 10.52], [3.19, 7.86, 12.21], [12.74, 11.36, 11.09], [1.04, 0.68, 0.77]], "S": [[8.89, 9.77, 6.95], [2.4, 0.35, 12.11], [7.08, 0.85, 0.61], [4.43, 2.29, 9.24], [3.97, 2.79, 7.23], [5.07, 7.14, 11.3], [10.17, 0.55, 2.43], [0.54, 11.45, 12.2], [6.93, 0.05, 3.55], [5.68, 4.29, 1.9], [0.04, 1.79, 9.77], [5.12, 10.61, 11.45], [3.68, 10.05, 12.77], [7.03, 11.45, 13.86], [12.23, 13.33, 0.04], [6.78, 4.99, 6.23], [14.05, 7.65, 0.99], [8.66, 5.32, 0.09], [13.31, 11.07, 2.39], [8.05, 7.9, 7.13], [6.5, 11.35, 4.79], [4.76, 12.87, 8.77], [5.28, 6.33, 6.07], [14.18, 6.51, 13.5], [5.5, 3.17, 3.55], [11.08, 3.56, 8.94], [2.94, 4.94, 13.46], [2.08, 8.4, 10.28], [2.16, 12.09, 6.67], [10.56, 1.73, 0.86], [7.99, 5.12, 4.56], [13.09, 8.03, 9.61], [10.99, 3.05, 5.67], [13.63, 11.2, 9.04], [12.31, 7.72, 6.33], [2.49, 5.02, 9.9], [7.12, 5.75, 13.01], [14.0, 4.2, 4.39], [3.6, 5.44, 5.02]], "Se": [[13.86, 1.05, 2.7], [11.39, 12.74, 1.99], [11.84, 0.15, 8.25], [9.76, 12.31, 4.96], [8.38, 8.42, 10.55], [5.54, 9.75, 8.09], [9.89, 5.34, 9.62], [8.85, 11.49, 1.0], [11.12, 5.8, 11.56], [12.33, 4.03, 7.22], [4.58, 4.27, 10.19], [9.58, 0.66, 8.45], [0.45, 0.99, 6.14], [1.44, 9.21, 0.97], [7.46, 1.59, 12.7], [1.81, 12.78, 10.95], [12.14, 9.59, 3.35], [6.46, 0.0, 11.36], [6.23, 6.5, 2.48], [5.03, 7.79, 0.99], [14.0, 3.03, 13.04], [11.03, 5.83, 3.23], [4.42, 0.86, 6.3], [9.82, 6.43, 5.1], [10.11, 10.28, 13.65], [12.33, 8.93, 11.47], [2.34, 7.19, 5.26], [1.22, 6.97, 7.34], [13.46, 9.28, 5.36], [7.5, 2.16, 4.01], [8.09, 12.54, 10.96], [5.06, 0.09, 0.68], [10.27, 4.3, 13.12], [8.43, 12.85, 8.66], [2.72, 2.26, 1.5], [3.7, 2.86, 13.63], [2.99, 13.71, 3.67], [5.38, 11.88, 0.92], [11.68, 10.93, 8.07], [9.46, 8.06, 14.07], [3.25, 8.7, 2.35], [11.15, 1.54, 11.65], [2.18, 12.86, 1.63]]}}, "density": {"method": "The volume that VASP's r²SCAN+rVV10 gave after the learned potential's quench.", "known_error": "It was about 4% under the measured density in 32 chalcogenide glasses and films.", "g_per_cm3": 3.47}, "thermal_conductivity": {"method": "Calculated by the harmonic theory of Allen and Feldman, in r²SCAN+rVV10 without spin, by our plane-wave PAW DFT code. That relaxed the cell's atoms again at its volume, to 0.003 eV/Å, and found its force constants by perturbation theory, at 300 eV and Γ. They were interpolated to 4×4×4 wavevectors. The long-ranged forces of the Born charges are left out in this cell, where the filled and empty levels at that k-point, which may be a defect's, lie within 0.5 eV, and the levels there are smeared by 0.05 eV. A mode's diffusivity sums its couplings to the others by the heat flux, and we gave that sum's delta function a Gaussian's standard deviation of 0.45 meV, which is four spacings of the lower half of the modes. The modes have Bose–Einstein statistics, and the structure is frozen at every temperature. Anharmonicity, the long free paths of sound waves, any electrons' heat and a film's interfaces are left out.", "known_error": "It usually reads low, and it failed its check on changes. For about 35 chalcogenide glasses and films at room temperature, it gave a median of about 0.75 of the measured value, and 0.6 to 1.15 for eight in ten. Most bulk selenides read about 0.7, as did Ge₂Sb₂Te₅, the best-measured film, while one laboratory's films and two Te-rich glasses mostly read high. It followed the changes among bulk Ge–Ga–Se glasses, but among like tellurides it did worse than assuming none. Other temperatures are unchecked, and many such glasses soften or crystallise below 600 K.", "at_300_k_w_per_m_k": 0.133, "along_x_y_and_z_at_300_k_w_per_m_k": [0.118, 0.15, 0.131], "by_temperature_w_per_m_k": {"100 K": 0.121, "150 K": 0.128, "200 K": 0.131, "250 K": 0.132, "300 K": 0.133, "400 K": 0.134, "500 K": 0.134, "600 K": 0.134}}, "run_times": ["r²SCAN+rVV10 relaxation, perturbation theory and Allen–Feldman sums in our DFT code (100 atoms): 679 s on 16 vCPUs (AMD EPYC)."]}